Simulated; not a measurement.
{"formula": "Lu2SiO5", "space_group": "P2_1/c", "property": "point defect", "of": {"defect": "Zr on Lu's site", "site": ["Lu", "4e", 0.3557, 0.141, 0.0082]}, "method": {"name": "HSE06 supercell at one k-point, with the atoms held where r²SCAN left them after a search in PBEsol, and corrected for its size", "program": "VASP 6.6.1, with our DFT code for the band gap and the permittivities, and pydefect 0.10.1 for the correction"}, "notes": ["VASP then ran HSE06 on four of the defect's structures and on the perfect cell, with the atoms held. Those are the states that were stable in r²SCAN or might become so, with any other spin that lay lowest in PBEsol but that neither of the two could hold, and the hybrid hasn't tested any other charge. The valence-band top is the perfect cell's highest level, moved by r²SCAN's step from its k-point to the true top, and the gap of 6.3 eV is HSE06's by our DFT code.", "Where Zr has a partly filled d or f shell, its levels are less sure, since its structures and spins come from semilocal functionals, and a hybrid too can misplace such a shell.", "Only the nearest neighbours are listed, so longer bonds may be left out.", "The remaining notes are on the crystal's structure and ground state.", "A real form can lie above another if it is made at high pressure or temperature. DFT can also misrank two forms, as r²SCAN puts rutile above anatase, and hcp Co above bcc.", "The gap in r²SCAN is typically 20 to 30% too narrow, by our tests."], "caution": "Some of these results are doubtful; see the notes after them.", "values": {"host_band_gap_eV": 6.35, "stable_charges": [1, 0], "transition_levels": [{"charges": "+1/0", "above_valence_band_eV": 5.08, "below_conduction_band_eV": 1.27}]}, "structure": {"cell": {"a": 9.044, "b": 6.636, "c": 6.609, "beta": 101.55}, "sites": [["Lu", "4e", 0.0328, 0.1187, 0.2296], ["Lu", "4e", 0.3557, 0.141, 0.0082], ["Si", "4e", 0.2978, 0.5966, 0.0002], ["O", "4e", 0.1081, 0.1216, 0.925], ["O", "4e", 0.1152, 0.6455, 0.9769], ["O", "4e", 0.2884, 0.0599, 0.3023], ["O", "4e", 0.3565, 0.0632, 0.6842], ["O", "4e", 0.3993, 0.704, 0.5031]], "relaxed_in": "r²SCAN", "starting_structure": "a measured one from the Crystallography Open Database"}, "ground_state": {"method": "r²SCAN", "program": "our DFT code", "energy_above_hull_meV_per_atom": 19, "magnetic_order": "none"}, "notes_on_the_results": {"notes": ["Charges from +1 to −3 were calculated, in a supercell of 128 atoms whose images lie 12.1 Å apart. There, at one mean-value k-point, away from Γ, VASP relaxed 20 defect structures with PBEsol, and then, with r²SCAN, the best at each charge that the defect held. A relaxation stops, often at its first step in the second functional, once it is predicted to gain under 4 meV more in the first or 8 meV in the second, and that gain is counted. One that runs out of steps may have up to 50 meV left. The size correction (after Kumagai and Oba) uses a static permittivity of 10.6 to 12.7 by axis. Of two sites it is on the one that is lowest at a charge of +1, by 0.17 eV in PBEsol. Its other charges were started only there, and on another site its levels may differ.", "As the Fermi level rises through the gap, the defect's charge goes from +1 to 0. (+1/0) lies 5.08 eV above the valence-band top and 1.27 eV below the conduction-band bottom. No negative state was found to be stable in the gap (though the crossing (0/−1) lies only 0.11 eV inside the conduction band).", "Counting from the valence-band top, the study from r²SCAN's energies, in the same gap, has (+1/0) at 5.08 eV; (0/−1) at 6.32 eV.", "At a charge of +1, it has 7 O at 2.06 to 2.31 Å, where Lu had 7 O at 2.20 to 2.41 Å. At a charge of 0, with one unpaired electron and 82% of the atoms' spin on one Zr, it has 7 O at 2.15 to 2.39 Å, where Lu had 7 O at 2.20 to 2.41 Å.", "HSE06 often makes so wide a gap too narrow, by a few tenths of an eV or, in the widest, by over 2 eV, so levels may lie further from one edge or both than is given, and one just inside the true gap may be missed.", "The remaining notes are on the crystal's structure and ground state.", "The crystal lies 19 meV per atom above another structure of this formula, a measured one (COD 2300211) in space group C2/c."], "on_the_method": {"known_error": "Twenty donors' levels were 0.13 eV from measured ones on average, but the eight deeper than 0.1 eV were 0.3 off and the worst 1.2."}}, "run_times": {"this_property": ["Our DFT code, r²SCAN single point (32 atoms, 24 k-points): 24 s on 4 vCPUs (AMD EPYC).", "Our DFT code, HSE06 single point with band energies (32 atoms, 18 k-points, bands at 2 k-points): 2.9 min on 16 vCPUs (AMD EPYC).", "Our DFT code, r²SCAN single point with band energies (32 atoms, 54 k-points, bands at 4 k-points): 13 s on 16 vCPUs (AMD EPYC).", "Our DFT code, r²SCAN DFPT Γ-point phonons, permittivity and Born charges with their ground state (32 atoms, 24 k-points, further k-points of its own for the field's response): 2.2 min on 16 vCPUs (AMD EPYC).", "pydefect, finite-size charge corrections, 24 runs: 2 to 8 s each on 4 vCPUs, summing to 67 s.", "Its runs, timed or not, include those on the perfect crystal, and the semilocal search for the defect's structures."]}}